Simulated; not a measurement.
{"title": "A matched pair for the selective deposition of Mo: MoO₂Cl₂, with no inhibitor, on Cl-terminated Si and on HfO₂", "precursor": "MoO₂Cl₂ [dichlorodioxomolybdenum]", "co-reactant": "H₂ [hydrogen]", "series": ["Selective deposition: MoO₂Cl₂ [dichlorodioxomolybdenum], with no inhibitor, on two surfaces. The first is each member in turn, and the second is amorphous HfO₂ with 6.7 OH per nm²"], "method": "Plane-wave PAW DFT, on periodic slabs. Learned potentials quenched any glass and proposed the poses and paths, and r²SCAN+rVV10 refined the lowest, so it gives the structures, bond lengths and charges. The other functionals' energies are single points on those structures, with hybrids only where the slab has a gap. A lower pose or path may exist, and only a few sorts of first reaction were searched.", "known_errors": "Such calculations failed our test of whether they predict a measured selectivity. A kinetic rule, which we fixed beforehand, turned their energies into a call of growth on one surface, on the other, or with no selectivity. It was right for 22 of 50 published cases (44%), where always saying “no selectivity” is right for 25. Of the 25 selective cases it got 6 and had 3 backwards, and it called 9 of the other 25 selective. Where all the functionals agreed it was right for 19 of 38. On 24 further cases it got 11, as does that same guess. This tests the slabs, the energies and that rule together, and says nothing of any one energy's accuracy. The simpler comparisons of rates that are given here weren't tested themselves, and neither they nor the methods' agreement should be read as a forecast of whether or where a film grows. Each surface is one small, ideal patch, which is taken to stay as it is. A rate is that of the most reactive site that was found, however scarce, so a face with few such sites can seem as reactive as one with many. Steps, grain boundaries, dirt, later reactions, the precursor's decomposition in the gas and the growth of nuclei are left out, so a ratio of first steps' rates isn't a film's selectivity. This method's transition states missed our check against measurements: r²SCAN+rVV10 put 18 of 19, mostly of small molecules on silicon and metals, lower against the gas than experiments do, and was off by 0.38 eV on average (76% of their mean size, or 3.7 decades in a rate at 250 °C), and rev-vdW-DF2 by 0.30 eV (59%). A second check judged r²SCAN+rVV10's mean errors by pass marks that we fixed beforehand. Its measurements are mostly of small molecules, and its desorptions mostly of weakly bound ones, near 200 K. The 55 free-energy barriers to desorption from metals were 22% off, mostly too high, which passes, but is no better than guessing one value for all (rev-vdW-DF2 was 30% off, mostly too low, and misses). Without Au and Ag r²SCAN+rVV10's error is 32%, which would miss. The 31 on bare oxides and graphite were 18% off, which passes (rev-vdW-DF2 was 29% off, and misses). The 20 prefactors of desorption were 1.5 decades off, mostly too high, which only just passes, but is no better than guessing one value for all. The 16 free-energy barriers to a first reaction on metals were 26% off, mostly too low, which misses (rev-vdW-DF2 was 26% off, mostly too low, and misses). The 14 free-energy barriers to a layer's decomposition on metals were 51% off, mostly too high, which misses, and is no better than guessing one value for all (rev-vdW-DF2 was 50% off, and misses). The worst was four times too high, in a perfect layer that left its fragments no free site, and 3 more layers gave no value. The 10 chances that a precursor reacts at a collision were 4.2 decades off, too high in 8, which misses, and is no better than guessing one value for all (rev-vdW-DF2 was 4.0 decades off, too high in 8, and misses). About half of those references are our estimates from the dose that saturates a face, whereas the calculation is for its best site. The 12 chances that H₂ or CH₄ reacts at a collision with a metal were 1.6 decades off, too high in 12, which passes (rev-vdW-DF2 was 1.0 decades off, too high in 10, and passes). The 43 full layers' densities were 27% off, which misses. On metals the outcome was right for 42 of 43 molecules that react on heating, and 18 of 27 that leave whole, which misses. Another 5 of its slowest cases hadn't ended. No rate was checked for a precursor of Mo, Ru or Hf, on a native oxide, or for any precursor on a layer.", "definitions": "Energies are electronic ones, in eV, with no zero-point term. A binding energy, a top and a reaction energy count from the surface and the molecule apart, and are negative where they lie lower. A reaction's top is its highest saddle, or what stands in for one, and its products may lie higher still. Its barrier is that top above the whole molecule's bound state, as it's given. No barrier was searched between that state and the gas or a path's start, so the desorption barrier is taken as the binding's size. A reaction's values are those of the site where its path was followed, and its product may lie lower at another. A table of the fastest reaction's rates takes each method's own fastest at each temperature. A star marks what is bound to the surface, and ·H a molecule or ligand that has taken up a hydrogen.", "rates": {"about": "Rates are by transition-state theory, from each named method's energies on r²SCAN+rVV10's structures, with a value for each temperature. The spread is the range of the methods' logarithms. rev-vdW-DF2 and optB88-vdW are close kin, so their agreement shows little. Gases are ideal, with their translation, rigid rotation, symmetry number and spin. Calculated vibrations are r²SCAN+rVV10's harmonic ones, of the whole molecule and of the surface's light atoms that it engages. A small imaginary one counts as real, and any under 50 cm⁻¹ is raised to that. Estimated vibrations come from a rule of ours, which turns a gas's rigid motions into soft vibrations and is fitted to calculated ones, so their prefactors are only typical ones. On 919 calculated states, most of them outside that fit, it misses the free energy's thermal part by 12% on average (about 13-fold in a rate at 280 °C), and by far more with bulky ligands, so it's shifted to match a like calculated state where there is one. Where H₂ meets a precursor's fragment, the estimate for a top or an added product is instead the median of the like calculated ones, which misses those by 7% on average. Every site is taken to cover 0.2 nm², to match the calculated one, to ignore its neighbours and to trap each molecule that strikes it while it's empty. Desorption follows from that by detailed balance. “At once” marks a constant over kT/h, about 10¹³ s⁻¹, where this theory fails and no spread is given. A reaction's rate is how fast an unreacted site is converted for good, if that were its only reaction. A product can fall back until its by-product leaves, or until a further step uses it up, which is assumed to take a second. Only the time that a site spends unreacted is counted, so a rate can exceed that step's. The rate includes the wait for a molecule, so it can't exceed the collisions, and methods that all reach that limit may still differ on the barrier. Tunnelling, other conformers and a weakly bound molecule's free gliding are left out, so the spread isn't the whole error. These are single steps on an ideal face, and not rates of growth.", "celsius": [250, 400, 550], "pressures_Pa": {"precursor": 10, "co-reactant": 100}}, "surfaces": {"Cl-terminated Si": {"is": "Si(100)-(2×1), with one Cl on each dimer atom", "slab's_band_edges_from_the_vacuum_eV": {"r²SCAN+rVV10": {"highest_filled": -6.22, "lowest_empty": -4.71}, "HSE06-D3(BJ)": {"highest_filled": -6.55, "lowest_empty": -4.6}}}, "HfO₂": {"is": "amorphous HfO₂ with 6.7 OH per nm²", "note": "This is one patch of 1.2 nm² of one glass, whose sites differ from each other and from other patches'.", "slab's_band_edges_from_the_vacuum_eV": {"r²SCAN+rVV10": {"highest_filled": -5.69, "lowest_empty": -1.4}, "HSE06-D3(BJ)": {"highest_filled": -6.39, "lowest_empty": -1.07}}}}, "precursor_on_the_clean_surfaces": {"Cl-terminated Si": {"cell": "1.18 nm², 80 atoms before the gas, 2×2 k-points and 540 eV", "whole_molecule": {"held_by": "no bond or hydrogen bond, going by distances", "shortest_distances_Å": {"its Mo to the face's Cl": 3.65}, "binding_energy_eV": {"r²SCAN+rVV10": -0.31, "rev-vdW-DF2": -0.26, "optB88-vdW": -0.39, "HSE06-D3(BJ)": -0.41, "ωB97M-V": -0.34, "spread": "0.15 eV (48%)"}, "vibrations": "calculated", "desorption": {"log10_rate_constant_per_second": {"r²SCAN+rVV10": ["at once", "at once", "at once"], "rev-vdW-DF2": ["at once", "at once", "at once"], "optB88-vdW": ["at once", "at once", "at once"], "HSE06-D3(BJ)": ["at once", "at once", "at once"], "ωB97M-V": ["at once", "at once", "at once"]}}}, "fastest_reaction_by_r²SCAN+rVV10_at_400_C": {"equation": "MoO₂Cl₂ → MoO₂Cl₂(Cl)*, with what it took from the face in brackets", "doubts": ["Some of these results are doubtful; see the notes after them."], "sort": "a reaction in which the face's Si–Cl bond parts", "lengths_at_its_top_Å": {"Si–Cl, parting": 2.26, "O–Si, forming": 1.85}, "barrier_eV": {"r²SCAN+rVV10": 0.44, "rev-vdW-DF2": 0.48, "optB88-vdW": 0.46, "HSE06-D3(BJ)": 0.53, "spread": "0.09 eV (20%)"}, "reaction_energy_eV": {"r²SCAN+rVV10": -0.51, "rev-vdW-DF2": -0.38, "optB88-vdW": -0.54, "HSE06-D3(BJ)": -0.55, "spread": "0.17 eV (33%)"}, "vibrations": "calculated", "log10_prefactor_per_second_at_400_C": 10.9, "notes_on_the_results": {"doubts": ["By r²SCAN+rVV10 at 400 °C its product mostly falls back, so its rate rests on the assumed further step, and would be higher if that is quicker."]}}, "log10_rate_of_the_fastest_reaction_per_site_per_second": {"r²SCAN+rVV10": [-9.9, -10.8, -11.3], "rev-vdW-DF2": [-11.1, -11.7, -12.1], "optB88-vdW": [-9.6, -10.6, -11.1], "HSE06-D3(BJ)": [-9.5, -10.5, -11.1], "spread": [1.6, 1.2, 1.0]}, "other_reactions": [{"equation": "Cl* + MoO₂Cl₂ → MoO₂Cl₃*, bound by one of its O in the place of that Cl", "r²SCAN+rVV10": {"reaction_energy_eV": -0.4}, "notes_on_the_results": {"doubts": ["At 400 °C its product mostly falls back."]}}, {"equation": "MoO₂Cl₂ → MoOCl* + O* + Cl*, in which further bonds part too, opening one of the face's Si–Si bonds, with one of its O inserted into a bond of the face", "doubts": ["Some of these results are doubtful; see the notes after them."], "r²SCAN+rVV10": {"reaction_energy_eV": 0.9}, "notes_on_the_results": {"doubts": ["At 400 °C its product mostly falls back.", "Its saddle is very loose, or another motion's.", "Bonds other than its own changed too, and the energies include that.", "A path with a saddle 0.81 eV lower was passed over, for its poorer product or its other stages."]}}]}, "HfO₂": {"cell": "1.19 nm², 105 atoms before the gas, 1×1 k-points and 540 eV", "doubts": ["Some of these results are doubtful; see the notes after them."], "whole_molecule": {"held_by": "2 bonds between its Mo and the face's O, 1 bond between its O and the face's Hf, 1 hydrogen bond between its Cl and the face's H and 1 hydrogen bond between its O and the face's H", "shortest_distances_Å": {"its Mo to the face's O": 2.07, "its O to the face's Hf": 2.21, "its Cl to the face's H": 2.14}, "its_most_stretched_bond": "Mo–Cl, by 9%", "bader_charge_of_the_bound_molecule_e": -0.22, "binding_energy_eV": {"r²SCAN+rVV10": -1.92, "rev-vdW-DF2": -1.5, "optB88-vdW": -1.7, "HSE06-D3(BJ)": -1.88, "ωB97M-V": -1.86, "spread": "0.42 eV (22%)"}, "vibrations": "calculated", "desorption": {"log10_prefactor_per_second_at_400_C": 18.1, "log10_rate_constant_per_second": {"r²SCAN+rVV10": [0.8, 4.7, 7.1], "rev-vdW-DF2": [4.8, 7.8, 9.7], "optB88-vdW": [3.0, 6.4, 8.5], "HSE06-D3(BJ)": [1.3, 5.0, 7.4], "ωB97M-V": [1.4, 5.1, 7.5], "spread": [4.0, 3.1, 2.6]}}}, "fastest_reaction_by_r²SCAN+rVV10_at_400_C": {"equation": "O–H* + MoO₂Cl₂ → O–MoO₂Cl* + HCl", "doubts": ["Some of these results are doubtful; see the notes after them."], "sort": "exchange of its Cl with the face's O–H", "lengths_at_its_top_Å": {"O–H, parting": 1.37, "H–Cl, forming": 1.44, "Mo–O, forming": 1.89}, "barrier_eV": {"r²SCAN+rVV10": 0.59, "rev-vdW-DF2": 0.48, "optB88-vdW": 0.54, "HSE06-D3(BJ)": 0.46, "ωB97M-V": 0.71, "spread": "0.25 eV (42%)"}, "reaction_energy_with_the_by_product_in_the_gas_eV": {"r²SCAN+rVV10": -1.02, "rev-vdW-DF2": -0.77, "optB88-vdW": -0.89, "HSE06-D3(BJ)": -1.1, "ωB97M-V": -1.01, "spread": "0.33 eV (32%)"}, "the_same_with_the_product_settled_to_a_lower_form_which_the_rates_do_not_use_eV": {"r²SCAN+rVV10": -1.22, "rev-vdW-DF2": -0.93, "optB88-vdW": -1.05, "HSE06-D3(BJ)": -1.31, "ωB97M-V": -1.21, "spread": "0.38 eV (31%)"}, "desorption_barrier_of_the_by_product_eV": {"r²SCAN+rVV10": 0.36, "rev-vdW-DF2": 0.33, "optB88-vdW": 0.36, "HSE06-D3(BJ)": 0.38, "ωB97M-V": 0.28, "spread": "0.10 eV (28%)"}, "vibrations": "calculated", "log10_prefactor_per_second_at_400_C": 12.4, "notes_on_the_results": {"doubts": ["An approximate top stands in for its transition state, so its rate is rough.", "Its top is a saddle that a separate search of ours found, and wasn't converged again here."]}}, "log10_rate_of_the_fastest_reaction_per_site_per_second": {"r²SCAN+rVV10": [4.2, 4.2, 4.1], "rev-vdW-DF2": [4.2, 4.2, 4.0], "optB88-vdW": [4.2, 4.2, 4.1], "HSE06-D3(BJ)": [4.2, 4.2, 4.1], "ωB97M-V": [4.2, 4.2, 4.1], "spread": [0.0, 0.0, 0.1]}, "other_reactions": [{"equation": "MoO₂Cl₂ → MoO₂Cl* + Cl*", "doubts": ["Some of these results are doubtful; see the notes after them."], "r²SCAN+rVV10": {"reaction_energy_eV": -1.87}, "notes_on_the_results": {"doubts": ["At 400 °C its product mostly falls back.", "One of its bonds parts where no saddle was located, so its saddle is that of another stage.", "Its saddle is very loose, or another motion's."]}}, {"equation": "O–H* + MoO₂Cl₂ → O–MoOCl₂(OH)*", "doubts": ["Some of these results are doubtful; see the notes after them."], "r²SCAN+rVV10": {"reaction_energy_eV": -1.96}, "notes_on_the_results": {"doubts": ["At 400 °C its product mostly falls back.", "Its reaction energy is that of a lower form of the product, to which no way was calculated."]}}], "notes_on_the_results": {"doubts": ["D3's coefficients for Mo switch near these structures, by a step of about 0.09 eV for each such atom, so HSE06-D3(BJ)'s values are less sure."]}}}, "co_reactant_on_what_the_precursor_leaves_at_250_C": {"HfO₂": {"the_fragment": "It's the product of O–H* + MoO₂Cl₂ → O–MoO₂Cl* + HCl. The fragment is taken as given. By r²SCAN+rVV10 at 250 °C and 10 Pa it forms at 10^4.2 s⁻¹ for each site. That first reaction has doubts of its own. An atom that is called the face's may be the fragment's.", "cell": "1.19 nm², 108 atoms before the gas, 1×1 k-points and 540 eV", "doubts": ["Some of these results are doubtful; see the notes after them."], "whole_molecule": {"held_by": "no bond or hydrogen bond, going by distances", "shortest_distances_Å": {"its H to the face's Hf": 3.26}, "bader_charge_of_the_bound_molecule_e": 0.0, "binding_energy_eV": {"r²SCAN+rVV10": -0.11, "rev-vdW-DF2": -0.09, "optB88-vdW": -0.12, "HSE06-D3(BJ)": -0.13, "ωB97M-V": -0.13, "spread": "0.04 eV (36%)"}, "vibrations": "calculated", "desorption": {"log10_prefactor_per_second_at_400_C": 12.9, "log10_rate_constant_per_second": {"r²SCAN+rVV10": [12.9, 12.9, 12.9], "rev-vdW-DF2": ["at once", 13.1, 13.0], "optB88-vdW": [12.8, 12.9, 12.8], "HSE06-D3(BJ)": [12.7, 12.8, 12.8], "ωB97M-V": [12.7, 12.8, 12.8], "spread": [null, 0.3, 0.2]}}}, "fastest_reaction_by_r²SCAN+rVV10_at_400_C": {"equation": "MoO₂Cl* + H₂ → MoHO₂* + HCl", "sort": "transfer of its hydrogen to the fragment's Cl", "lengths_at_its_top_Å": {"H–H, parting": 0.98, "H–Cl, forming": 1.57, "Mo–H, forming": 1.86}, "barrier_eV": {"r²SCAN+rVV10": 1.25, "rev-vdW-DF2": 1.19, "optB88-vdW": 1.25, "HSE06-D3(BJ)": 1.26, "ωB97M-V": 1.45, "spread": "0.26 eV (21%)"}, "top_eV": {"r²SCAN+rVV10": 1.14, "rev-vdW-DF2": 1.1, "optB88-vdW": 1.13, "HSE06-D3(BJ)": 1.13, "ωB97M-V": 1.32, "spread": "0.22 eV (19%)"}, "reaction_energy_with_the_by_product_in_the_gas_eV": {"r²SCAN+rVV10": 1.45, "rev-vdW-DF2": 1.33, "optB88-vdW": 1.4, "HSE06-D3(BJ)": 1.32, "ωB97M-V": 1.21, "spread": "0.24 eV (17%)"}, "desorption_barrier_of_the_by_product_eV": {"r²SCAN+rVV10": 0.41, "rev-vdW-DF2": 0.37, "optB88-vdW": 0.4, "HSE06-D3(BJ)": 0.39, "ωB97M-V": 0.15, "spread": "0.26 eV (63%)"}, "vibrations": "calculated", "log10_prefactor_per_second_at_400_C": 10.5}, "log10_rate_of_the_fastest_reaction_per_site_per_second": {"r²SCAN+rVV10": [-7.9, -5.2, -3.6], "rev-vdW-DF2": [-7.3, -4.9, -3.4], "optB88-vdW": [-7.6, -5.1, -3.5], "HSE06-D3(BJ)": [-7.6, -5.1, -3.5], "ωB97M-V": [-9.5, -6.6, -4.7], "spread": [2.2, 1.7, 1.3]}, "other_reactions": [{"equation": "MoO₂Cl* + H₂ → MoHOCl(OH)*", "r²SCAN+rVV10": {"top_eV": 1.35, "reaction_energy_eV": 0.51}, "notes_on_the_results": {"doubts": ["At 400 °C its product mostly falls back."]}}], "notes_on_the_results": {"doubts": ["D3's coefficients for Mo switch near these structures, by a step of about 0.09 eV for each such atom, so HSE06-D3(BJ)'s values are less sure."]}}}, "comparison": {"about": "These are calculated steps on ideal slabs, and no forecast of whether or where a film grows, even where the methods agree. A rule that we built on such steps called 22 of 50 published cases of selective deposition rightly (44%), where always saying “no selectivity” gets 25. What follows comes from the same states as the rates above. The precursor's uptake is how often an empty site gains it for at least a second. Where the bound molecule stays that long, every collision is assumed to count, less any that a calculated saddle before that state turns back. Otherwise it's the collisions times the chance of its likeliest reaction that leaves its central atom there. It has a range where a product can fall back or carry that atom off, or where the whole molecule, if it ignored its neighbours, would fill most sites but leaves within a second, as the further step that uses that state up takes a second or no time. Where r²SCAN+rVV10 has a by-product leave within that second, its calculated exit is the further step, and gives no range.", "log10_of_the_precursor's_uptake_on_Cl-terminated Si_over_that_on_HfO₂": {"r²SCAN+rVV10": ["-14.1 to -7.6", "-14.9 to -7.1", "-15.4 to -6.7"], "rev-vdW-DF2": ["-15.3 to -8.4", "-15.9 to -7.6", "-16.1 to -7.0"], "optB88-vdW": ["-13.8 to -7.0", "-14.7 to -6.6", "-15.2 to -6.3"], "HSE06-D3(BJ)": ["-13.7 to -7.4", "-14.6 to -6.9", "-15.2 to -6.6"], "spread": [1.6, 1.3, 0.9]}, "at_400_C": "By r²SCAN+rVV10, on Cl-terminated Si the precursor is taken up by reacting (MoO₂Cl₂ → MoO₂Cl₂(Cl)*, with what it took from the face in brackets), at under 10^-10 s⁻¹, or at about 10^-3 s⁻¹ if that product, which can fall back, is used up at once. On HfO₂ the precursor is taken up by reacting (O–H* + MoO₂Cl₂ → O–MoO₂Cl* + HCl), at very roughly 10^4 s⁻¹. On HfO₂ the top is approximate, so the rate is rough. Its calculated uptake is at least tenfold faster on HfO₂ by all 4 methods."}}